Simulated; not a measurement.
{"formula": "CePO4", "space_group": "P2_1/c", "property": "the elastic constants, and the bulk, shear and Young's moduli, in HSE06+D3", "method": {"name": "small strains in HSE06, starting from the crystal as relaxed in HSE06+D3", "program": "dft", "run_in": "HSE06+D3", "as_run": ["The DFT code strained the relaxed crystal in HSE06+D3. Its stresses aren't corrected for its coarse k-mesh, since we make no such correction for a magnetic insulator."], "in_general": "The crystal is relaxed in HSE06, with D3 dispersion if its ground state is in HSE06+D3 or has layers, chains or molecules, and strained slightly along each independent direction, in its magnetic order. Each cell's atoms are relaxed on a coarse k-mesh, and r²SCAN's change of stress on a fine one corrects for that, except in magnetic, correlated or nearly gapless insulators. The moduli are Hill's means at 0 K. The DFT code relaxes the crystal and each strained cell's atoms, and gives the stresses. Our own scripts combine them and fit the constants."}, "notes": ["The DFT code strained the relaxed crystal in HSE06+D3. Its stresses aren't corrected for its coarse k-mesh, since we make no such correction for a magnetic insulator."], "structure": {"cell": {"a": 6.422, "b": 6.985, "c": 8.149, "beta": 126.34}, "sites": [["Ce", "4e", 0.1825, 0.1587, 0.2828], ["P", "4e", 0.3083, 0.6631, 0.1955], ["O", "4e", 0.1168, 0.668, 0.6178], ["O", "4e", 0.193, 0.506, 0.2504], ["O", "4e", 0.3329, 0.6057, 0.026], ["O", "4e", 0.4155, 0.2136, 0.1266]], "relaxed_in": "HSE06+D3", "starting_structure": "a measured one from the Crystallography Open Database"}, "values": {"bulk_modulus_in_HSE06+D3_in_GPa": 125, "shear_modulus_in_HSE06+D3_in_GPa": 59, "Young's_modulus_in_HSE06+D3_in_GPa": 153}, "notes_on_the_results": {"notes": ["Elastic constants in GPa (atoms relaxed under strains of about 1%, x along a and y in the plane of a and b): C₁₁ = 269, C₁₂ = 74.6, C₁₃ = 73.4, C₂₂ = 226, C₂₃ = 76.4, C₃₃ = 201, C₄₄ = 54.3, C₅₅ = 49.2, C₆₆ = 49.1, C₁₅ = −1.3, C₂₅ = −17.9, C₃₅ = −16.5, C₄₆ = −13.9.", "A polycrystal, by Hill's mean: bulk modulus 125 GPa, shear modulus 58.9 GPa, Young's modulus 153 GPa, Poisson's ratio 0.30."]}, "run_times": {"this_calculation": ["HSE06+D3 relaxation in a fixed cell for the elastic constants, 9 runs (24 atoms, 36 k-points, spin-polarised): from 44 min (6 steps) to 3.8 h (8 steps) on 16 vCPUs, summing to 17 h."]}}